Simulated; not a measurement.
{"formula": "Lu2Pd2In", "space_group": "P4/mbm", "property": "Bader charges", "method": {"name": "r²SCAN, with Bader's analysis of the density", "program": "our DFT code", "known_error": "In our tests on over 100 crystals, our DFT code's and VASP's mean charges of an element differed by 0.01 e in the median, and by about 0.3 e at most, in perchlorates, where our DFT code's match a calculation with all the electrons."}, "notes": ["A Bader charge is not an oxidation state: in a salt it's usually smaller, and in an alloy it also counts how the atoms share the space.", "Our own script averages the atoms' charges, and gives any maximum of the density on a bond between two like atoms of a non-metal or metalloid to those atoms.", "Electrons between the atoms, as in an electride, count as an atom's unless the density has a maximum there."], "caution": "The crystal's structure or ground state is in some doubt; see the notes after the results.", "values": {"mean_charges_e": {"Lu": 1.63, "Pd": -1.41, "In": -0.45}, "mean_basin_volumes_Å3": {"Lu": 14.9, "Pd": 23.9, "In": 26.2}}, "structure": {"cell": {"a": 7.624, "c": 3.577}, "sites": [["Lu", "4g", 0.1718, 0.6718, 0], ["Pd", "4h", 0.3714, 0.8714, 0.5], ["In", "2b", 0, 0, 0.5]], "relaxed_in": "r²SCAN", "starting_structure": "a calculated one from the Materials Project"}, "ground_state": {"method": "r²SCAN", "program": "our DFT code", "energy_above_hull_meV_per_atom": 0, "magnetic_order": "none"}, "notes_on_the_results": {"notes": ["The remaining notes are on the crystal's structure and ground state.", "Learned potentials relaxed some other structures of this formula and put them higher, and DFT didn't calculate them, so one may still be lower."]}, "run_times": {"this_property": ["Our DFT code, r²SCAN single point with Bader charges (10 atoms, 448 k-points): 44 s on 4 vCPUs (AMD EPYC)."]}}